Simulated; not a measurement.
{"material": "amorphous SiO₂/largely crystalline HfO₂ with an oxide layer of 75% Al and 25% Ce", "family": "dipole layers between amorphous silica and largely crystalline hafnia", "design": {"dopant": "Al", "codopant": "Ce", "share": 25}, "added_cations_1e14_per_cm2": {"Al": 5.44, "Ce": 1.81}, "method": "Learned potentials made this structure. NEP89 quenched the two films, and PET-MAD relaxed them, and then, with every mass set to 25 u, melted the middle of the stack at 5000 K, held it at 3200 K for 4.5 ps, cooled it to 1400 K in 9 ps and then to 100 K, and relaxed it. r²SCAN at 500 eV (PAW, Γ point, dipole correction) then relaxed it for up to 12 steps, towards 0.12 eV/Å. Atoms tagged 0 stayed where the potentials put them, and those tagged 2 moved as one body. The undoped stacks' and crystalline oxides' values were calculated beforehand in the DFT code, with the same PAW files. A threshold shift is the vacuum step of a blank, which is the same stack with a layer of HfO₂, less this stack's.", "check_against_measurements": "This method missed its check: for six elements, differences between mean shifts were 0.32 V off, where 0.25 was allowed and predicting no change gives 0.44. That supports a large change's direction, and not its size. The other quantities are unchecked. Measured with Al alone, in other stacks: +40 mV for each 10¹⁴/cm² (Suarez-Segovia et al., IEEE Electron Device Letters), and +0.12 V for 0.56 nm of its oxide (Zheng et al., IEEE Transactions on Electron Devices, 2022). No measured shift was compared for Ce.", "limits": "There is no silicon channel, gate metal or fixed charge, and the layer was put at the interface by hand. The potentials have no explicit long-range electrostatics. PET-MAD's energies favour large dipoles more than r²SCAN's do, so it probably exaggerates differences between layers. The slab's free faces can set its gap. The melt's height is fixed by an assumed volume for each oxide, which the added thickness mostly repeats.", "note": "This is one small glass. Its step scatters from glass to glass by 0.6 to 1.2 V, depending on the layer, so only the mean of many is a prediction. A state's shares are as the DFT code divides it among the atoms, and another division would give other shares.", "zero_of_the_shifts": "The blank only adds HfO₂ to HfO₂, which should shift nothing, yet its vacuum step lies 0.26 ± 0.05 V from that of the stack with no layer, for an unknown cause. So the zero of these shifts is unsure by about that much, and those from the blank were mostly more negative than the measured ones. This layer's mean shift is negative from the blank and positive from the stack with no layer, so the calculation doesn't show which way it moves a threshold.", "threshold_shift_of_all_cells_V": {"mean": -0.021, "standard_error": 0.073, "cells": 122, "mean_from_the_stack_with_no_layer": 0.248}, "r2SCAN": {"vacuum_step_hafnia_less_silica_eV": -1.876, "slab_gap_eV": 1.395, "highest_filled_state_shares": {"O": 0.95, "Si": 0.02, "Hf": 0.01, "Ce": 0.0, "Al": 0.02}, "lowest_empty_state_shares": {"O": 0.03, "Si": 0.0, "Hf": 0.0, "Ce": 0.97, "Al": 0.0}, "threshold_shift_V": 0.48, "largest_force_left_eV_per_angstrom": 0.097, "dopants": {"Al": {"effective_coordination_number": 4.09, "oxygen_bond_angstrom": 1.805, "share_of_its_oxygens_on_Si": 0.4, "share_of_its_oxygens_on_Hf": 0.45}, "Ce": {"effective_coordination_number": 3.4, "oxygen_bond_angstrom": 2.132, "share_of_its_oxygens_on_Si": 0.5, "share_of_its_oxygens_on_Hf": 0.25}}, "Si_O_Si_bridges": 41, "oxygens_on_one_Si": 14, "O_O_bonds": 0}, "structure_from_the_learned_potentials": {"cell_angstrom": [10.5, 10.5, 29.0], "elements": "O O Si O Si O O O O O Si Si O O O O O O O Si O O Si O O O O O Si O O O O Si O Si O Si O O Si O O O Si O O O Si O Si Si Si Si Si O O O O O O O O O Si Si Si Si O Si O Si O O O Hf O O O O O O O Hf Hf O O O O O Hf Hf O O O O O O Hf Hf O O Hf O Hf O O Hf Hf O Hf Hf O O Hf O Hf O O Hf O O O O O O Hf O Hf O O Hf O O O Hf O Hf Hf O O Hf Hf O Ce Al Ce O O O O O O O O Al Al Al Al O Al O O O O", "tags": "111011001000011111000100110010101011101010011011010000000011000001111111212212121112222111212211112111111221122112221222212122221122111211222112111111111111111111111", "positions_angstrom": [[7.241, 1.802, 13.306], [10.392, 4.1, 9.75], [2.098, 0.546, 9.628], [2.556, 7.418, 8.831], [3.468, 1.997, 11.61], [7.578, 0.809, 15.792], [2.048, 0.667, 8.004], [3.734, 3.728, 6.07], [1.812, 9.494, 9.935], [0.396, 8.59, 7.786], [4.088, 7.032, 8.48], [5.14, 9.681, 6.951], [4.251, 5.845, 7.393], [10.489, 10.41, 13.112], [3.518, 5.891, 11.866], [8.766, 4.422, 11.926], [0.236, 7.486, 10.171], [10.273, 7.603, 13.793], [7.866, 5.01, 7.681], [4.957, 4.532, 6.754], [5.914, 10.472, 8.153], [8.329, 10.442, 9.344], [1.022, 4.642, 8.644], [4.654, 8.32, 7.69], [6.695, 1.443, 10.645], [6.375, 8.977, 10.311], [7.579, 8.41, 7.982], [7.849, 2.363, 8.42], [9.835, 3.451, 11.167], [9.134, 9.117, 5.909], [2.673, 1.209, 12.862], [1.551, 3.405, 7.732], [7.157, 4.3, 10.003], [1.189, 8.236, 9.134], [7.755, 8.931, 12.588], [2.33, 4.956, 11.311], [5.22, 7.831, 12.25], [7.139, 3.821, 8.5], [6.125, 5.439, 11.958], [9.204, 5.132, 5.538], [6.17, 1.386, 12.163], [6.347, 9.361, 5.876], [3.873, 10.435, 6.278], [2.142, 5.152, 9.698], [6.276, 9.008, 11.933], [7.524, 7.031, 5.795], [6.958, 3.244, 15.606], [1.036, 1.267, 10.578], [2.306, 0.413, 6.42], [3.523, 1.088, 10.254], [7.704, 5.474, 6.132], [7.001, 9.549, 8.976], [0.225, 5.644, 5.926], [2.143, 3.384, 6.19], [7.676, 8.526, 6.356], [5.615, 3.677, 7.971], [6.231, 4.824, 5.726], [2.024, 1.841, 5.687], [4.922, 6.643, 9.819], [9.139, 2.069, 10.725], [0.423, 7.21, 5.47], [0.58, 5.734, 7.519], [1.295, 9.807, 5.754], [1.266, 4.502, 5.361], [0.193, 8.676, 6.194], [4.958, 6.452, 11.45], [7.562, 5.263, 11.222], [8.038, 1.476, 9.762], [8.152, 6.723, 10.94], [6.671, 1.822, 14.854], [5.6, 10.391, 12.412], [2.777, 9.135, 16.218], [9.097, 6.915, 21.804], [2.741, 3.4, 11.409], [7.347, 9.668, 23.578], [5.6, 8.379, 23.198], [0.212, 2.858, 12.456], [2.102, 4.395, 21.614], [3.759, 8.459, 19.562], [3.851, 1.985, 23.637], [9.192, 5.352, 17.966], [3.883, 3.154, 19.026], [1.344, 3.546, 17.5], [9.103, 3.136, 23.202], [0.349, 0.551, 22.104], [5.605, 4.387, 21.618], [0.353, 1.985, 23.631], [10.452, 7.397, 16.394], [3.967, 8.074, 16.55], [7.356, 5.548, 19.915], [9.098, 8.38, 23.197], [9.228, 9.589, 19.563], [3.844, 9.669, 23.572], [7.348, 7.227, 23.625], [3.222, 0.216, 15.961], [0.295, 0.785, 16.093], [3.815, 5.54, 19.996], [7.374, 10.419, 20.047], [7.349, 5.796, 22.098], [0.24, 1.708, 18.018], [6.019, 8.103, 18.458], [5.101, 1.509, 14.728], [5.56, 9.771, 19.479], [8.938, 2.811, 17.507], [2.119, 9.767, 19.466], [3.846, 7.229, 23.624], [3.849, 4.424, 23.57], [1.973, 4.391, 19.365], [8.519, 4.38, 16.063], [0.345, 9.67, 23.569], [3.847, 5.798, 22.098], [7.341, 6.618, 18.031], [1.879, 8.978, 17.606], [7.353, 1.983, 23.639], [3.85, 0.551, 22.11], [0.351, 4.426, 23.566], [4.038, 7.004, 18.244], [5.603, 9.638, 21.62], [2.1, 6.918, 21.8], [5.603, 3.133, 23.205], [2.102, 1.665, 21.816], [7.143, 3.018, 19.245], [5.599, 6.911, 21.808], [7.517, 6.091, 16.183], [2.096, 9.641, 21.614], [9.101, 4.39, 21.615], [2.102, 3.137, 23.2], [5.602, 1.662, 21.823], [3.947, 1.608, 17.71], [1.833, 8.611, 15.01], [9.1, 1.666, 21.818], [7.351, 0.548, 22.111], [0.358, 5.578, 19.938], [0.512, 8.407, 19.672], [3.923, 0.43, 19.923], [2.098, 8.381, 23.194], [5.848, 0.811, 17.988], [5.539, 4.238, 19.535], [0.348, 5.8, 22.092], [7.354, 4.424, 23.573], [9.093, 9.641, 21.618], [8.947, 4.025, 19.472], [0.25, 6.977, 18.283], [0.35, 7.23, 23.62], [10.008, 9.794, 15.07], [0.959, 7.013, 15.0], [9.577, 8.009, 11.86], [1.716, 5.412, 15.075], [8.803, 7.92, 18.562], [2.166, 6.05, 18.085], [9.018, 0.379, 18.051], [3.63, 2.911, 16.271], [4.915, 2.396, 12.164], [5.488, 5.541, 18.004], [0.322, 0.404, 19.912], [7.621, 1.399, 17.51], [3.328, 1.673, 14.718], [2.169, 3.935, 15.983], [0.786, 4.118, 13.714], [1.081, 5.208, 12.299], [0.88, 1.199, 12.321], [2.133, 1.001, 18.272], [9.844, 4.309, 14.713], [0.215, 3.038, 19.628], [1.908, 2.917, 14.55]]}, "structure_after_r2SCAN": {"cell_angstrom": [10.5, 10.5, 29.0], "elements": "O O Si O Si O O O O O Si Si O O O O O O O Si O O Si O O O O O Si O O O O Si O Si O Si O O Si O O O Si O O O Si O Si Si Si Si Si O O O O O O O O O Si Si Si Si O Si O Si O O O Hf O O O O O O O Hf Hf O O O O O Hf Hf O O O O O O Hf Hf O O Hf O Hf O O Hf Hf O Hf Hf O O Hf O Hf O O Hf O O O O O O Hf O Hf O O Hf O O O Hf O Hf Hf O O Hf Hf O Ce Al Ce O O O O O O O O Al Al Al Al O Al O O O O", "tags": "111011001000011111000100110010101011101010011011010000000011000001111111212212121112222111212211112111111221122112221222212122221122111211222112111111111111111111111", "positions_angstrom": [[7.018, 1.918, 13.278], [10.339, 4.137, 9.69], [2.007, 0.564, 9.614], [2.556, 7.418, 8.831], [3.356, 2.082, 11.556], [6.88, 1.537, 15.909], [2.048, 0.667, 8.004], [3.734, 3.728, 6.07], [1.689, 9.52, 9.971], [0.396, 8.59, 7.786], [4.088, 7.032, 8.48], [5.14, 9.681, 6.951], [4.251, 5.845, 7.393], [10.25, 10.582, 12.901], [3.486, 5.932, 11.852], [8.73, 4.571, 11.853], [0.213, 7.439, 10.121], [10.089, 7.79, 13.406], [7.866, 5.01, 7.681], [4.957, 4.532, 6.754], [5.914, 10.472, 8.153], [8.358, 10.437, 9.345], [1.022, 4.642, 8.644], [4.654, 8.32, 7.69], [6.67, 1.367, 10.607], [6.463, 9.022, 10.375], [7.579, 8.41, 7.982], [7.849, 2.363, 8.42], [9.74, 3.553, 11.096], [9.134, 9.117, 5.909], [2.489, 1.389, 12.826], [1.551, 3.405, 7.732], [7.1, 4.321, 9.999], [1.189, 8.236, 9.134], [7.636, 9.062, 12.739], [2.278, 5.039, 11.279], [5.144, 7.904, 12.249], [7.139, 3.821, 8.5], [6.108, 5.529, 11.965], [9.204, 5.132, 5.538], [6.042, 1.447, 12.083], [6.347, 9.361, 5.876], [3.873, 10.435, 6.278], [2.138, 5.187, 9.663], [6.19, 9.098, 11.991], [7.524, 7.031, 5.795], [6.638, 3.926, 14.998], [0.919, 1.345, 10.48], [2.306, 0.413, 6.42], [3.409, 1.092, 10.264], [7.704, 5.474, 6.132], [7.001, 9.549, 8.976], [0.225, 5.644, 5.926], [2.143, 3.384, 6.19], [7.676, 8.526, 6.356], [5.615, 3.677, 7.971], [6.231, 4.824, 5.726], [2.024, 1.841, 5.687], [4.926, 6.691, 9.826], [9.048, 2.143, 10.745], [0.423, 7.21, 5.47], [0.58, 5.734, 7.519], [1.295, 9.807, 5.754], [1.266, 4.502, 5.361], [0.193, 8.676, 6.194], [4.92, 6.513, 11.456], [7.5, 5.361, 11.158], [8.018, 1.474, 9.755], [8.047, 6.825, 10.804], [6.252, 2.375, 14.686], [5.441, 10.47, 12.388], [2.29, 9.519, 16.01], [8.491, 7.318, 21.568], [2.61, 3.47, 11.369], [6.742, 10.071, 23.342], [4.994, 8.782, 22.962], [0.095, 3.01, 12.402], [1.496, 4.798, 21.379], [3.151, 8.874, 19.347], [3.246, 2.388, 23.401], [8.657, 5.92, 17.718], [3.284, 3.582, 18.969], [0.924, 3.926, 17.298], [8.498, 3.54, 22.966], [-0.257, 0.954, 21.868], [5.0, 4.79, 21.382], [-0.253, 2.388, 23.395], [10.014, 7.703, 16.022], [3.492, 8.486, 16.34], [6.786, 5.943, 19.652], [8.492, 8.783, 22.961], [8.607, 10.06, 19.321], [3.239, 10.073, 23.336], [6.743, 7.631, 23.389], [2.755, 0.596, 15.81], [-0.432, 0.867, 15.973], [3.274, 5.991, 19.761], [6.752, 10.792, 19.847], [6.743, 6.199, 21.862], [-0.375, 2.134, 17.726], [5.436, 8.491, 18.302], [4.699, 2.063, 14.463], [4.934, 10.152, 19.282], [8.498, 3.455, 17.229], [1.48, 10.144, 19.232], [3.241, 7.633, 23.388], [3.244, 4.828, 23.334], [1.406, 4.798, 19.142], [8.129, 4.943, 15.727], [-0.261, 10.074, 23.333], [3.242, 6.202, 21.862], [6.8, 7.098, 17.737], [1.335, 9.297, 17.364], [6.748, 2.386, 23.403], [3.244, 0.954, 21.874], [-0.255, 4.829, 23.33], [3.475, 7.429, 18.029], [4.997, 10.041, 21.384], [1.494, 7.321, 21.564], [4.998, 3.537, 22.969], [1.496, 2.069, 21.58], [6.542, 3.43, 18.802], [4.993, 7.315, 21.572], [7.056, 6.647, 15.894], [1.491, 10.044, 21.378], [8.496, 4.794, 21.379], [1.496, 3.54, 22.964], [4.997, 2.066, 21.587], [3.322, 2.01, 17.696], [1.416, 8.953, 14.771], [8.494, 2.069, 21.582], [6.745, 0.952, 21.875], [-0.272, 5.992, 19.676], [-0.121, 8.818, 19.425], [3.265, 0.834, 19.716], [1.492, 8.785, 22.958], [5.173, 1.208, 17.924], [4.967, 4.714, 19.282], [-0.257, 6.204, 21.857], [6.748, 4.827, 23.337], [8.488, 10.044, 21.382], [8.469, 4.537, 19.175], [-0.296, 7.434, 17.986], [-0.256, 7.633, 23.384], [9.542, 9.864, 14.738], [0.665, 7.279, 14.728], [9.383, 8.306, 11.507], [1.518, 5.759, 14.93], [8.247, 8.507, 18.096], [1.595, 6.467, 17.887], [8.353, 1.104, 18.083], [3.318, 3.314, 16.24], [4.846, 2.501, 11.912], [4.932, 5.974, 17.734], [-0.268, 0.799, 19.709], [6.912, 2.043, 17.582], [2.98, 1.999, 14.609], [1.889, 4.308, 15.86], [0.534, 4.375, 13.588], [1.004, 5.358, 12.192], [0.728, 1.356, 12.216], [1.477, 1.346, 18.022], [9.613, 4.784, 14.542], [-0.338, 3.461, 19.382], [1.592, 3.204, 14.498]]}, "run_times": ["melt and quench of 2 cells with the learned potential PET-MAD, 64 runs (165 atoms): 2,062 to 5,563 s each on 4 vCPUs (AMD EPYC, Intel Xeon).", "r²SCAN relaxation, 128 runs (165 atoms): 349 to 7,947 s each on 16 vCPUs (AMD EPYC, Intel Xeon).", "HSE06 single point, 4 runs (165 atoms): 695 to 924 s each on 16 vCPUs (AMD EPYC)."]}